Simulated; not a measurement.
{"property": "hyperfine couplings of a paramagnetic defect, as ESR and ENDOR would see them", "host": "β-Ga₂O₃", "formula": "Ga2O3", "defect": "S on a site of O", "symbol": "S_O", "charge": 1, "spin_S": "1/2", "lies_on": "site 1 of O's 3 kinds (3 Ga at a mean 1.91 Å in the crystal)", "method": "Every coupling is calculated by DFT, and not measured, in the plane-wave PAW program VASP 6.6.1 (a patched build), with the tensors as in Szász, Hornos, Marsman and Gali (Phys. Rev. B 88, 075202). Each is under its method's name: the screened hybrid HSE06; DD-PBE0, an unscreened hybrid with a share of 1/ε∞ = 0.265 of exact exchange (with ε∞ from r²SCAN in our DFT code); the meta-GGA r²SCAN; or the GGA PBEsol. With less exact exchange a trapped carrier tends to spread further. The cell has 170 sites, on r²SCAN's lattice from our DFT code, with the Γ point alone, a cutoff of 405 eV and the PAW files Ga_d_GW, O and S_GW. The starting structure and the spin came from an earlier search over sites, shapes and spins, in r²SCAN and HSE06 in our DFT code. HSE06 relaxed it at that spin, aiming at forces under 0.05 eV/Å. Each method was then made self-consistent at that one structure and spin, from HSE06's orbitals. The contact term includes VASP's perturbative term for the core's polarisation at O, which VASP finds with a GGA's potential in every method. It leaves out the frozen core's polarisation at Ga and S. The calculation is scalar-relativistic, with no spin–orbit coupling, and so has no g shift and no orbital term. It has no vibrations either. Nuclear spins, moments and abundances are from EasySpin's table, after Stone (IAEA INDC(NDS)-0658 and 0650).", "lab_check": "For nuclei other than transition-metal guests' own, the method passed its check against 73 measured couplings of 45 centres: HSE06's median error in a coupling's size was 7%, with 65 within 30%. DD-PBE0's was 7%, r²SCAN's 10% and PBEsol's 19%. HSE06's median error in 16 measured quadrupole couplings' sizes was 8%, and 58 of 71 centres had the point group of their source's model. Signs weren't checked, and many of the measured values were read from abstracts or from others' tables. Another 8 measured centres have no finished calculation.", "known_error": "In tests in HSE06 on a few centres, the largest coupling of the atom with the most spin changed by up to 7% in a cell twice as large (5 centres, in SiC, AlN, Si₃N₄ and HfO₂), by up to 3% with a higher cutoff and finer grids (9 centres), and by under 1% when relaxed further (10). In the first two of those tests, weaker couplings changed by up to 11% and 6%. All of those were at the Γ point. For five more centres in smaller cells of InGaZnO₄, In₂O₃ and ZnO, three of them at a mean-value point, the higher cutoff and finer grids changed none by over 4%. In narrower gaps the spin reaches further, and the errors are larger: for Se⁺ in Si, in PBEsol, 512 sites on a mesh changed the nearest Si's coupling by about 20%, and a weaker one by over a factor of two. Each PAW file was tested on a few small radicals or free ions, against all-electron X2C in PySCF in the same functional, with the coupling's operator by our own code. Each isotope below has VASP's error in a for the worst test with s-like spin, and for the worst with pure p or d spin, whose a comes from polarisation alone, where there was such a test. Those errors are percentages of the all-electron HSE06 value, and a positive one lies on the side away from zero. With p or d spin, much of r²SCAN's and PBEsol's difference from HSE06 in a is this error in the core's treatment, so b and the atoms' spins compare the functionals more fairly. The field gradients weren't tested in that way. Quadrupole couplings of B, Zn, Ga, Ge and In may be somewhat off. Searching 61 defects again, with three times the random moves, found a lower state at 7 of their 183 stable charges (4%).", "definitions": "Couplings are for H = S·A·I, with the state's whole spin S, and include the sign of the isotope's magnetic moment. The isotropic part a is the contact term. The axial part b is half of the dipolar principal value of largest size, so an axial tensor has a + 2b along its axis and a − b across it. At g = 2, 28.0 MHz splits a line by 1 mT. Vzz is the electric field gradient's principal value of largest size, and η is |Vxx − Vyy|/|Vzz|. In the methods other than HSE06, b and Vzz are from the principal values whose axes lie nearest to HSE06's. An atom's spin is the net spin, in electrons, of all the space that is nearer to it than to any other atom, so a vacancy's is shared among its neighbours. The parts by angular momentum are those within its PAW sphere, which misses much of a diffuse orbital and can take in some of a neighbour's. Places are in Å from the defect's middle. They and the axes are in the Cartesian frame of the primitive cell below. A small v is a vacancy.", "notes": ["In the search this charge was never the lowest, at any Fermi level in the gap, so it would be seen only out of equilibrium, as after light or irradiation."], "structure_in_HSE06": {"in_words": "One S lies 0.48 Å from a 3-fold site of O, with 3 Ga at 2.22 to 2.46 Å and 3 O at 2.54 to 2.83 Å.", "atoms_as_element_x_y_z_spin": ["S 0.00 0.00 0.00 0.56", "Ga -1.03 0.08 -1.97 0.00", "Ga -0.80 -1.58 1.50 0.00", "Ga -0.78 1.76 1.54 0.03", "O 1.94 -1.33 -0.95 0.26"]}, "spin_on_all_atoms_by_element": {"HSE06": {"Ga": 0.03, "O": 0.41, "S": 0.56}, "DD-PBE0": {"Ga": 0.03, "O": 0.4, "S": 0.57}, "r²SCAN": {"Ga": 0.02, "O": 0.46, "S": 0.53}, "PBEsol": {"Ga": 0.03, "O": 0.49, "S": 0.47}}, "isotopes": {"³³S": {"I": "3/2", "γ/2π_MHz/T": 3.272, "Q_barn": -0.0678, "natural_abundance_percent": 0.76, "tests_on_radicals": {"with s-like spin": {"all_electron_a_in_HSE06_MHz": 230, "VASP's_error_percent": {"HSE06": 1, "r²SCAN": -3, "PBEsol": 3}}, "with pure p spin": {"all_electron_a_in_HSE06_MHz": 34.3, "VASP's_error_percent": {"HSE06": -1, "r²SCAN": -18, "PBEsol": 18}}, "VASP's_error_in_b_in_HSE06_percent": 0}}, "¹⁷O": {"I": "5/2", "γ/2π_MHz/T": -5.774, "Q_barn": -0.0256, "natural_abundance_percent": 0.038, "tests_on_radicals": {"with s-like spin": {"all_electron_a_in_HSE06_MHz": -275, "VASP's_error_percent": {"HSE06": 3, "r²SCAN": 15, "PBEsol": 6}}, "with pure p spin": {"all_electron_a_in_HSE06_MHz": -58.8, "VASP's_error_percent": {"HSE06": 5, "r²SCAN": 69, "PBEsol": 19}}, "VASP's_error_in_b_in_HSE06_percent": 2}}, "⁶⁹Ga": {"I": "3/2", "γ/2π_MHz/T": 10.248, "Q_barn": 0.171, "natural_abundance_percent": 60.108, "tests_on_radicals": {"with s-like spin": {"all_electron_a_in_HSE06_MHz": 1783, "VASP's_error_percent": {"HSE06": -1, "r²SCAN": -3, "PBEsol": 0}}, "with pure p spin": {"all_electron_a_in_HSE06_MHz": -310, "VASP's_error_percent": {"HSE06": 22, "r²SCAN": 31, "PBEsol": 5}}, "VASP's_error_in_b_in_HSE06_percent": -2}}}, "about_the_shells": "No symmetry was imposed on the runs. The approximate point group has those of the crystal's operations that keep the nearby atoms within 0.07 Å (0.2 Å in a flexible network, if its bonds match), and the main spins and their couplings within 15%, in HSE06 or on a mesh if one was run. Spins and tensors are averaged over it, since the supercell and its k-point often have less symmetry than the defect. Where they split like nuclei by more than that, the group found is too low. A shell is the nuclei of one element that lie about as far from the defect's middle and whose principal values match within about 5% of the largest, by symmetry or by chance. Its values are their mean, and its place, neighbours and axis are those of one of them. Only the defect's own atoms, those with the most spin and the most strongly coupled are given, and none that lies nearly as close to the defect's image in the next cell. The values are for one frozen structure, whose spin can be gathered on fewer atoms than ESR finds. A real centre that hops or tunnels between like distortions shows their average, and one on another of the host's sites may differ.", "approximate_point_group": "C1", "shells": [{"nucleus": "³³S", "count": 1, "role": "the defect's own and the one with the most spin in HSE06", "place_Å": "0.00 0.00 0.00", "neighbours": "3 Ga at 2.22 to 2.46 Å and 1 O at 2.54 Å", "spin_on_each_atom": {"HSE06": 0.564, "DD-PBE0": 0.57, "r²SCAN": 0.526, "PBEsol": 0.475}, "spin_in_its_sphere_in_HSE06": {"s": 0.021, "p": 0.367, "d": 0.001}, "isotropic_a_MHz": {"HSE06": 67.5, "DD-PBE0": 67.0, "r²SCAN": 85.9, "PBEsol": 58.9}, "axial_b_MHz": {"HSE06": 58.8, "DD-PBE0": 59.5, "r²SCAN": 54.2, "PBEsol": 49.5}, "principal_values_in_HSE06_MHz": [185, 9.38, 7.98], "axis_of_b_in_HSE06": "0.88 -0.39 -0.27", "quadrupole_coupling_eQVzz/h_MHz": {"HSE06": -32.0, "DD-PBE0": -32.5, "r²SCAN": -28.5, "PBEsol": -25.9}, "η_in_HSE06": 0.35}, {"nucleus": "¹⁷O", "count": 1, "place_Å": "1.94 -1.33 -0.95", "from_the_nearest_atom_with_the_most_spin_Å": 2.54, "neighbours": "3 Ga at 1.87 to 2.06 Å", "spin_on_each_atom": {"HSE06": 0.259, "DD-PBE0": 0.257, "r²SCAN": 0.26, "PBEsol": 0.249}, "spin_in_its_sphere_in_HSE06": {"s": 0.011, "p": 0.224}, "isotropic_a_MHz": {"HSE06": -75.4, "DD-PBE0": -76.3, "r²SCAN": -80.8, "PBEsol": -53.9}, "core's_part_of_a_in_HSE06_MHz": 36.4, "axial_b_MHz": {"HSE06": -42.7, "DD-PBE0": -42.6, "r²SCAN": -42.3, "PBEsol": -38.8}, "principal_values_in_HSE06_MHz": [-161, -33.2, -32.2], "axis_of_b_in_HSE06": "0.85 -0.40 -0.34", "quadrupole_coupling_eQVzz/h_MHz": {"HSE06": 3.93, "DD-PBE0": 3.93, "r²SCAN": 3.67, "PBEsol": 3.52}, "η_in_HSE06": 0.61}, {"nucleus": "⁶⁹Ga", "count": 1, "place_Å": "-1.03 0.08 -1.97", "from_the_nearest_atom_with_the_most_spin_Å": 2.22, "neighbours": "3 O at 1.80 to 1.83 Å and 1 S at 2.22 Å", "spin_on_each_atom": {"HSE06": 0.0, "DD-PBE0": 0.0, "r²SCAN": -0.002, "PBEsol": 0.001}, "spin_in_its_sphere_in_HSE06": {"s": -0.002, "p": -0.005, "d": 0.002}, "isotropic_a_MHz": {"HSE06": -41.9, "DD-PBE0": -42.1, "r²SCAN": -45.7, "PBEsol": -34.2}, "axial_b_MHz": {"HSE06": -1.41, "DD-PBE0": -1.44, "r²SCAN": -1.77, "PBEsol": -1.07}, "principal_values_in_HSE06_MHz": [-44.7, -41.4, -39.6], "axis_of_b_in_HSE06": "0.63 0.15 0.76", "quadrupole_coupling_eQVzz/h_MHz": {"HSE06": 30.4, "DD-PBE0": 30.6, "r²SCAN": 28.1, "PBEsol": 27.3}, "η_in_HSE06": 0.41}, {"nucleus": "⁶⁹Ga", "count": 1, "place_Å": "-0.80 -1.58 1.50", "from_the_nearest_atom_with_the_most_spin_Å": 2.32, "neighbours": "5 O at 1.92 to 2.12 Å and 1 S at 2.32 Å", "spin_on_each_atom": {"HSE06": -0.001, "DD-PBE0": -0.001, "r²SCAN": -0.003, "PBEsol": 0.0}, "spin_in_its_sphere_in_HSE06": {"s": -0.002, "p": -0.003}, "isotropic_a_MHz": {"HSE06": -36.6, "DD-PBE0": -36.9, "r²SCAN": -39.0, "PBEsol": -27.3}, "axial_b_MHz": {"HSE06": -0.47, "DD-PBE0": -0.5, "r²SCAN": -0.66, "PBEsol": -0.02}, "principal_values_in_HSE06_MHz": [-37.5, -36.5, -35.7], "axis_of_b_in_HSE06": "-0.37 -0.51 0.77", "quadrupole_coupling_eQVzz/h_MHz": {"HSE06": 8.78, "DD-PBE0": 8.82, "r²SCAN": 8.96, "PBEsol": 8.76}, "η_in_HSE06": 0.96}, {"nucleus": "⁶⁹Ga", "count": 1, "place_Å": "2.48 -1.41 0.84", "from_the_nearest_atom_with_the_most_spin_Å": 2.98, "neighbours": "4 O at 1.82 to 1.87 Å", "spin_on_each_atom": {"HSE06": -0.004, "DD-PBE0": -0.004, "r²SCAN": -0.004, "PBEsol": -0.002}, "spin_in_its_sphere_in_HSE06": {"s": -0.002, "p": -0.004, "d": -0.001}, "isotropic_a_MHz": {"HSE06": -34.2, "DD-PBE0": -34.2, "r²SCAN": -36.0, "PBEsol": -30.5}, "axial_b_MHz": {"HSE06": -0.88, "DD-PBE0": -0.9, "r²SCAN": -0.96, "PBEsol": -0.64}, "principal_values_in_HSE06_MHz": [-36.0, -33.7, -33.0], "axis_of_b_in_HSE06": "0.54 -0.16 0.83", "quadrupole_coupling_eQVzz/h_MHz": {"HSE06": 15.6, "DD-PBE0": 15.6, "r²SCAN": 15.5, "PBEsol": 15.6}, "η_in_HSE06": 0.77}, {"nucleus": "⁶⁹Ga", "count": 1, "place_Å": "2.38 0.15 -2.22", "from_the_nearest_atom_with_the_most_spin_Å": 3.25, "neighbours": "6 O at 1.92 to 2.06 Å", "spin_on_each_atom": {"HSE06": -0.003, "DD-PBE0": -0.003, "r²SCAN": -0.003, "PBEsol": -0.002}, "spin_in_its_sphere_in_HSE06": {"s": -0.001, "p": -0.002}, "isotropic_a_MHz": {"HSE06": -23.1, "DD-PBE0": -22.8, "r²SCAN": -25.6, "PBEsol": -23.6}, "axial_b_MHz": {"HSE06": -0.37, "DD-PBE0": -0.38, "r²SCAN": -0.45, "PBEsol": -0.26}, "principal_values_in_HSE06_MHz": [-23.9, -23.1, -22.4], "quadrupole_coupling_eQVzz/h_MHz": {"HSE06": 8.48, "DD-PBE0": 8.51, "r²SCAN": 8.07, "PBEsol": 7.88}, "η_in_HSE06": 0.34}, {"nucleus": "¹⁷O", "count": 1, "place_Å": "-0.92 0.11 2.77", "from_the_nearest_atom_with_the_most_spin_Å": 2.92, "neighbours": "4 Ga at 1.89 to 2.12 Å", "spin_on_each_atom": {"HSE06": 0.026, "DD-PBE0": 0.026, "r²SCAN": 0.029, "PBEsol": 0.032}, "spin_in_its_sphere_in_HSE06": {"s": 0.002, "p": 0.022}, "isotropic_a_MHz": {"HSE06": -11.7, "DD-PBE0": -11.9, "r²SCAN": -12.1, "PBEsol": -10.4}, "core's_part_of_a_in_HSE06_MHz": 3.52, "axial_b_MHz": {"HSE06": -4.56, "DD-PBE0": -4.52, "r²SCAN": -5.06, "PBEsol": -5.23}, "principal_values_in_HSE06_MHz": [-20.9, -7.31, -7.05], "axis_of_b_in_HSE06": "0.02 -0.15 0.99", "quadrupole_coupling_eQVzz/h_MHz": {"HSE06": -2.1, "DD-PBE0": -2.09, "r²SCAN": -2.04, "PBEsol": -2.1}, "η_in_HSE06": 0.39}, {"nucleus": "¹⁷O", "count": 1, "place_Å": "-2.62 1.60 1.01", "from_the_nearest_atom_with_the_most_spin_Å": 3.24, "neighbours": "3 Ga at 1.85 to 1.92 Å", "spin_on_each_atom": {"HSE06": 0.029, "DD-PBE0": 0.029, "r²SCAN": 0.033, "PBEsol": 0.035}, "spin_in_its_sphere_in_HSE06": {"s": 0.001, "p": 0.023}, "isotropic_a_MHz": {"HSE06": -10.8, "DD-PBE0": -11.0, "r²SCAN": -11.4, "PBEsol": -8.69}, "core's_part_of_a_in_HSE06_MHz": 3.71, "axial_b_MHz": {"HSE06": -4.78, "DD-PBE0": -4.76, "r²SCAN": -5.34, "PBEsol": -5.4}, "principal_values_in_HSE06_MHz": [-20.4, -6.15, -5.89], "axis_of_b_in_HSE06": "0.83 -0.36 -0.41", "quadrupole_coupling_eQVzz/h_MHz": {"HSE06": 6.92, "DD-PBE0": 6.91, "r²SCAN": 6.71, "PBEsol": 6.72}, "η_in_HSE06": 0.17}], "agreement_between_methods": {"about": "Each is against HSE06. The overlap is 1 − Σ|s − s′|/Σ(|s| + |s′|) over all atoms, and is 1 where their spins are the same. The counts and the mean are over the shells above that have a principal value of 5 MHz or more in HSE06, and the mean is of the changes' sizes, in the principal value whose axis lies nearest to that of HSE06's largest. DD-PBE0 has nearly HSE06's share of exact exchange in this host, so their agreement is little test.", "DD-PBE0": {"overlap_of_the_atoms'_spins": 0.99, "shells_with_the_same_sign_of_a": "8 of 8", "same_strongest_shell": true, "mean_change_in_the_largest_principal_value_percent": 1}, "r²SCAN": {"overlap_of_the_atoms'_spins": 0.96, "shells_with_the_same_sign_of_a": "8 of 8", "same_strongest_shell": true, "mean_change_in_the_largest_principal_value_percent": 7}, "PBEsol": {"overlap_of_the_atoms'_spins": 0.9, "shells_with_the_same_sign_of_a": "8 of 8", "same_strongest_shell": true, "mean_change_in_the_largest_principal_value_percent": 12}}, "host_crystal": {"space_group": "C2/m", "primitive_cell_Å": ["0.0000 3.0398 0.0000", "-1.3888 0.0000 5.6410", "6.1283 -1.5199 0.0022"], "supercell_matrix": [[-2, -2, -1], [-4, 1, 0], [1, -1, -2]], "nearest_image_Å": 12.6}, "run_times": ["a rough start in PBEsol or PBEsol+U, an HSE06 relaxation, and the couplings in HSE06 and then in the three other methods, in VASP (170 atoms): 7,901 s on 32 vCPUs (AMD EPYC)."]}